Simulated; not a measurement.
{"subject": "A step of wet etching: the Si–O bond of Si(OH)₂F–OSiH₃, attacked in water by HF₂⁻, with 4 further water molecules", "context": "The cluster is a free molecule that stands for one site of SiO₂, with no lattice to hold it. The etchant is met in buffered and dilute HF. Clusters and etchants are crossed systematically, so this needn't be a workable etch, and one step's rate isn't a film's etch rate.", "cluster_smiles": "O[Si:1](O)(F)[O:2][SiH3]", "etchant_smiles": "[F-:3].F", "numbered_atoms": "1 is the centre, 2 leaves it, and 3 or an atom like it attacks. Protons on N, O, S and halogens are free to move, so the names are of the starting forms.", "total_charge": -1, "method": {"search": "A learned potential (OrbMol-v2), with a correction for the solvent that we fitted to DFT, searched at random for the complexes, intermediates and saddles, with protons passing directly or by way of the other molecules. It kept only paths on which the named etchant breaks the named bond, though a water may bind the centre too, and which leave the cluster's other bonds whole. So an attack by another of the molecules, on another bond or on a capping group may be faster. Most of that search ran on a quicker network that we taught to copy the potential, which then refined the lowest. All structures are closed shells, so no path by way of radicals, or of the solid's own electrons and holes, was searched.", "structures_and_vibrations": "B3LYP-D4 in PySCF, in a C-PCM continuum of water with SMD's radii (but at least 2 Å for metals), then converged the lowest candidates, followed each saddle downhill to both its ends by relaxations in short steps, and gave the vibrations, by differences of its forces. Its basis is def2-SVP on H to F, and def2-TZVP on heavier atoms without the main groups' f functions, with diffuse functions on N, chalcogens and halogens. Every structure, vibration and energy here is from DFT or beyond. ", "energies": "Final energies are single points by PySCF, in the def2-TZVPD basis with density fitting, in SMD's continuum of water at 25 °C, with SMD18's radii for Br and I and at least 2 Å for each metal. Elements past Kr have def2's scalar-relativistic core potentials, and there is no other relativity, no spin–orbit coupling and no counterpoise correction. The second continuum is C-PCM, with 1.2 times the van der Waals radii (1.32 Å for H, and at least 2.4 Å for metals) and no surface tensions. The values in a vacuum are on the same structures. There most ions with two or more negative charges don't bind their last electrons, which only the basis holds in. CCSD(T) is a composite estimate of its basis limit in a vacuum, with ωB97M-V's solvation energy added: Hartree–Fock in quadruple zeta, MP2's correlation extrapolated from triple and quadruple zeta (both by PySCF), and Psi4's DLPNO-CCSD(T) less its local MP2 in triple zeta, with its normal cut-offs, but for a tight one on pairs and looser ones on triples. The bases are jun-cc-pV(n+d)Z for H, B to F and Al to Cl, cc-pwCVnZ for the d block, and aug-cc-pwCVnZ less its highest diffuse shell for the heavier p block, with core potentials from Cu on. The d block's outer cores and the heavier p block's d shells are correlated, and other cores are frozen. On 14 small reactions of ours, the local approximation was 0.014 eV (0.6% of their mean size) from canonical CCSD(T) on average, and at most 0.04 eV (3%), and bound every complex a little too weakly.", "charges_and_bond_orders": "Charges, Wiberg's bond orders (both in intrinsic atomic orbitals) and frontier levels are ωB97M-V's in SMD. Atoms are numbered by their lines in that point's own structure, and angles are in degrees.", "free_energies": "A free energy adds to each method's energy the zero-point and thermal terms of a rigid rotor and harmonic oscillator, with Grimme's free-rotor entropy for soft modes, at 1 mol/L. Each state is the lowest arrangement that was found for it, with no symmetry number or entropy of conformers, so values are for one bond. Changes of conformer and of hydrogen bonds, the moves of protons away from an intermediate's centre or within the reactants' and products' complexes, and a metal's uptake of water are all taken to be fast.", "barriers_and_rates": "The barrier is the largest rise in free energy along the path, from the separate reactants, their complex, or any intermediate that is reached before that rise's top. B3LYP-D4, with estimated thermal terms, judges which minima off the path are so reached. But where such a minimum seemed deep enough to raise the barrier, and its way in lay within about 30 kJ/mol of that top, ωB97M-V at 25 °C settles it for all methods. Every method's barrier is along the path that is lowest by ωB97M-V, which needn't be its own lowest. Rates are Eyring's, with no tunnelling or recrossing. The continuum is that of pure water at 25 °C at every temperature, which is a rough stand-in for a hot or concentrated bath, and its own entropy is counted in the energy. Bringing molecules together costs a gas's entropy here, so a barrier from the separate reactants probably grows too fast with temperature, by roughly 15 kJ/mol in 100 K, and these rates give no reliable activation energy."}, "known_errors": "These calculations missed their check against measurements, in every method. On 31 measured rates of molecules in water, ωB97M-V's barriers are 13 kJ/mol (17%) off on average, which is over a hundredfold in rate. It orders 49 of 53 clearly different pairs of molecules' rates rightly, but its differences are about as far off as the measured ones are large. Against 19 etch rates of Si, Ge and their compounds, each taken as one site's barrier, it's 27 kJ/mol (30%) off, and orders only 16 of 21 clear pairs rightly, so it doesn't predict selectivities. Its 22 activation energies are 30 kJ/mol (51%) too low on average. No molecule tested an oxidation, fluoride's attack on Si, or any bond of Si or Ge but Si–O, and nothing tested HfO₂, ZrO₂, a low-k film or any III–V compound but AlN. For Si–O bonds, ωB97M-V's barriers are 13 kJ/mol (19%) too high on average for four methylsiloxanes with H₃O⁺ and OH⁻, but 30 (30%) too low against six etch rates of silica. In our own tests, three new searches in place of the one, with an earlier and less thorough way of following them up, moved 102 barriers by 4 kJ/mol (6%) on average, 13 of them by over 10, and by at most 26. Converging and vibrating the structures again in a triple-zeta basis on every atom moved 21 smaller cases' barriers by 1.2 kJ/mol (1.4%) on average, and by at most 4. The forces leave out the grid's response. Adding it, on a finer grid, moved 34 structures' free energies by 0.3 kJ/mol on average (0.4% of a typical barrier), and by at most 3.", "separate_reactants": {"about": "The zero of every level is the cluster alone at 1 mol/L, and the etchant together with its waters at 1 mol/L, each in the continuum. The etchant's waters are arranged as in a further search, for forms with fewer hydrogen bonds, whose softer vibrations lower the free energy. ", "cluster": {"centre": "Si2", "centre's_charge": 2.03, "centre's_neighbours": [{"atoms": "Si2–O5", "group": "O(Si), which leaves", "length_ang": 1.601, "bond_order": 0.75, "charge": -1.02, "hydrogen_bonds_accepted": 0}, {"atoms": "Si2–O1", "group": "OH", "length_ang": 1.622, "bond_order": 0.77, "charge": -0.91, "hydrogen_bonds_accepted": 0, "angle_from_the_leaving_atom": 113}, {"atoms": "Si2–O3", "group": "OH", "length_ang": 1.62, "bond_order": 0.77, "charge": -0.91, "hydrogen_bonds_accepted": 0, "angle_from_the_leaving_atom": 109}, {"atoms": "Si2–F4", "group": "F", "length_ang": 1.611, "bond_order": 0.62, "charge": -0.59, "hydrogen_bonds_accepted": 0, "angle_from_the_leaving_atom": 107}], "highest_filled_eV": -11.373, "lowest_empty_eV": 0.613, "imaginary_modes_counted_as_real_per_cm": ["38i"]}, "etchant_with_its_waters": {"molecules": "HF₂⁻ + 4 H₂O", "highest_filled_eV": -11.241, "imaginary_modes_counted_as_real_per_cm": ["29i", "7i"]}}, "mechanism": "associative: the centre takes a new group, and the bond breaks afterwards", "lowest_path_found": [{"point": "the reactants' complex", "molecules": "Si₂H₅O₃F + HF₂⁻ + 4 H₂O", "free_energy_at_25_C_kJ_per_mol": {"ωB97M-V": 19.0, "PBE0-D3(BJ)": 10.1, "r²SCAN-D4": 5.8, "LC-ωPBE-D3(BJ)": 21.3, "ωB97M-V in C-PCM": 8.8}, "energy_without_thermal_terms_by_ωB97M-V_kJ_per_mol": -58.9, "centre": "Si2", "centre's_charge": 2.0, "centre's_neighbours": [{"atoms": "Si2–O5", "group": "O(Si), which leaves", "length_ang": 1.615, "bond_order": 0.73, "charge": -1.02, "hydrogen_bonds_accepted": 0}, {"atoms": "Si2–O1", "group": "OH", "length_ang": 1.623, "bond_order": 0.76, "charge": -0.92, "hydrogen_bonds_accepted": 1, "angle_from_the_leaving_atom": 110}, {"atoms": "Si2–O3", "group": "OH", "length_ang": 1.612, "bond_order": 0.81, "charge": -0.95, "hydrogen_bonds_accepted": 0, "angle_from_the_leaving_atom": 114}, {"atoms": "Si2–F4", "group": "F", "length_ang": 1.611, "bond_order": 0.62, "charge": -0.59, "hydrogen_bonds_accepted": 0, "angle_from_the_leaving_atom": 108}]}, {"point": "saddle 1", "what": "Between the two ends of its descents, Si2–F8 forms.", "unstable_mode_per_cm": "154i", "that_mode_mostly_changes": ["Si2–F8"], "free_energy_at_25_C_kJ_per_mol": {"ωB97M-V": 32.7, "PBE0-D3(BJ)": 33.4, "r²SCAN-D4": 21.2, "LC-ωPBE-D3(BJ)": 40.4, "ωB97M-V in C-PCM": 29.7}, "energy_without_thermal_terms_by_ωB97M-V_kJ_per_mol": -51.0, "centre": "Si2", "centre's_charge": 1.96, "centre's_neighbours": [{"atoms": "Si2–O5", "group": "O(Si), which leaves", "length_ang": 1.633, "bond_order": 0.71, "charge": -1.02, "hydrogen_bonds_accepted": 0}, {"atoms": "Si2–O1", "group": "OH", "length_ang": 1.623, "bond_order": 0.79, "charge": -0.93, "hydrogen_bonds_accepted": 0, "angle_from_the_leaving_atom": 117}, {"atoms": "Si2–O3", "group": "OH", "length_ang": 1.645, "bond_order": 0.74, "charge": -0.92, "hydrogen_bonds_accepted": 0, "angle_from_the_leaving_atom": 117}, {"atoms": "Si2–F4", "group": "F", "length_ang": 1.64, "bond_order": 0.56, "charge": -0.62, "hydrogen_bonds_accepted": 0, "angle_from_the_leaving_atom": 99}, {"atoms": "Si2–F8", "group": "F", "length_ang": 2.311, "bond_order": 0.17, "charge": -0.65, "hydrogen_bonds_accepted": 2, "angle_from_the_leaving_atom": 81}]}, {"point": "intermediate 1", "what": "an adduct", "molecules": "Si₂H₅O₃F₂⁻ + HF + 4 H₂O", "free_energy_at_25_C_kJ_per_mol": {"ωB97M-V": 13.3, "PBE0-D3(BJ)": 13.2, "r²SCAN-D4": 3.2, "LC-ωPBE-D3(BJ)": 17.6, "ωB97M-V in C-PCM": 7.6}, "energy_without_thermal_terms_by_ωB97M-V_kJ_per_mol": -72.3, "centre": "Si2", "centre's_charge": 1.95, "centre's_neighbours": [{"atoms": "Si2–O5", "group": "O(Si), which leaves", "length_ang": 1.679, "bond_order": 0.64, "charge": -1.01, "hydrogen_bonds_accepted": 1}, {"atoms": "Si2–O1", "group": "OH", "length_ang": 1.688, "bond_order": 0.66, "charge": -0.88, "hydrogen_bonds_accepted": 1, "angle_from_the_leaving_atom": 118}, {"atoms": "Si2–O3", "group": "OH", "length_ang": 1.672, "bond_order": 0.71, "charge": -0.92, "hydrogen_bonds_accepted": 0, "angle_from_the_leaving_atom": 120}, {"atoms": "Si2–F4", "group": "F", "length_ang": 1.706, "bond_order": 0.49, "charge": -0.65, "hydrogen_bonds_accepted": 0, "angle_from_the_leaving_atom": 90}, {"atoms": "Si2–F7", "group": "F", "length_ang": 1.727, "bond_order": 0.47, "charge": -0.65, "hydrogen_bonds_accepted": 0, "angle_from_the_leaving_atom": 91}]}, {"point": "saddle 2", "what": "Between the two ends of its descents, H18 moves from F8 to O5.", "unstable_mode_per_cm": "151i", "that_mode_mostly_changes": ["O5–H18", "F8–H18"], "free_energy_at_25_C_kJ_per_mol": {"ωB97M-V": 34.9, "PBE0-D3(BJ)": 36.5, "r²SCAN-D4": 23.8, "LC-ωPBE-D3(BJ)": 41.7, "ωB97M-V in C-PCM": 31.1}, "energy_without_thermal_terms_by_ωB97M-V_kJ_per_mol": -47.9, "note": "By ωB97M-V, with the thermal terms, it lies under a neighbouring minimum, and so is no barrier from that side.", "centre": "Si2", "centre's_charge": 1.95, "centre's_neighbours": [{"atoms": "Si2–O5", "group": "OH(Si), which leaves", "length_ang": 1.886, "bond_order": 0.42, "charge": -0.92, "hydrogen_bonds_accepted": 0}, {"atoms": "Si2–O1", "group": "OH", "length_ang": 1.656, "bond_order": 0.72, "charge": -0.91, "hydrogen_bonds_accepted": 1, "angle_from_the_leaving_atom": 91}, {"atoms": "Si2–O3", "group": "OH", "length_ang": 1.645, "bond_order": 0.76, "charge": -0.94, "hydrogen_bonds_accepted": 0, "angle_from_the_leaving_atom": 92}, {"atoms": "Si2–F4", "group": "F", "length_ang": 1.65, "bond_order": 0.57, "charge": -0.59, "hydrogen_bonds_accepted": 0, "angle_from_the_leaving_atom": 85}, {"atoms": "Si2–F7", "group": "F", "length_ang": 1.688, "bond_order": 0.52, "charge": -0.65, "hydrogen_bonds_accepted": 0, "angle_from_the_leaving_atom": 174}], "other_changing_bonds": [{"atoms": "O5–H18", "length_ang": 1.209, "bond_order": 0.41}, {"atoms": "F8–H18", "length_ang": 1.144, "bond_order": 0.4}]}, {"point": "intermediate 2", "what": "an adduct", "molecules": "Si₂H₆O₃F₂ + F⁻ + 4 H₂O", "free_energy_at_25_C_kJ_per_mol": {"ωB97M-V": 35.1, "PBE0-D3(BJ)": 39.1, "r²SCAN-D4": 25.9, "LC-ωPBE-D3(BJ)": 42.3, "ωB97M-V in C-PCM": 35.4}, "energy_without_thermal_terms_by_ωB97M-V_kJ_per_mol": -51.2, "centre": "Si2", "centre's_charge": 1.97, "centre's_neighbours": [{"atoms": "Si2–O5", "group": "OH(Si), which leaves", "length_ang": 1.972, "bond_order": 0.35, "charge": -0.86, "hydrogen_bonds_accepted": 0}, {"atoms": "Si2–O1", "group": "OH", "length_ang": 1.637, "bond_order": 0.77, "charge": -0.93, "hydrogen_bonds_accepted": 0, "angle_from_the_leaving_atom": 90}, {"atoms": "Si2–O3", "group": "OH", "length_ang": 1.647, "bond_order": 0.73, "charge": -0.9, "hydrogen_bonds_accepted": 1, "angle_from_the_leaving_atom": 89}, {"atoms": "Si2–F4", "group": "F", "length_ang": 1.639, "bond_order": 0.58, "charge": -0.59, "hydrogen_bonds_accepted": 0, "angle_from_the_leaving_atom": 83}, {"atoms": "Si2–F7", "group": "F", "length_ang": 1.667, "bond_order": 0.54, "charge": -0.64, "hydrogen_bonds_accepted": 0, "angle_from_the_leaving_atom": 174}]}, {"point": "saddle 3", "what": "Between the two ends of its descents, Si2–O5 breaks.", "unstable_mode_per_cm": "140i", "that_mode_mostly_changes": ["Si2–O5"], "free_energy_at_25_C_kJ_per_mol": {"ωB97M-V": 36.9, "PBE0-D3(BJ)": 41.5, "r²SCAN-D4": 27.7, "LC-ωPBE-D3(BJ)": 46.3, "ωB97M-V in C-PCM": 35.9}, "energy_without_thermal_terms_by_ωB97M-V_kJ_per_mol": -48.2, "centre": "Si2", "centre's_charge": 1.98, "centre's_neighbours": [{"atoms": "Si2–O5", "group": "OH(Si), which leaves", "length_ang": 2.201, "bond_order": 0.24, "charge": -0.88, "hydrogen_bonds_accepted": 0}, {"atoms": "Si2–O1", "group": "OH", "length_ang": 1.622, "bond_order": 0.8, "charge": -0.93, "hydrogen_bonds_accepted": 0, "angle_from_the_leaving_atom": 86}, {"atoms": "Si2–O3", "group": "OH", "length_ang": 1.631, "bond_order": 0.76, "charge": -0.9, "hydrogen_bonds_accepted": 1, "angle_from_the_leaving_atom": 86}, {"atoms": "Si2–F4", "group": "F", "length_ang": 1.624, "bond_order": 0.59, "charge": -0.58, "hydrogen_bonds_accepted": 0, "angle_from_the_leaving_atom": 79}, {"atoms": "Si2–F7", "group": "F", "length_ang": 1.645, "bond_order": 0.56, "charge": -0.62, "hydrogen_bonds_accepted": 0, "angle_from_the_leaving_atom": 174}]}, {"point": "the products' complex", "molecules": "SiH₂O₂F₃⁻ + SiH₄O + 4 H₂O", "free_energy_at_25_C_kJ_per_mol": {"ωB97M-V": 2.5, "PBE0-D3(BJ)": 2.8, "r²SCAN-D4": -5.5, "LC-ωPBE-D3(BJ)": 11.6, "ωB97M-V in C-PCM": -3.4}, "energy_without_thermal_terms_by_ωB97M-V_kJ_per_mol": -89.1, "centre": "Si2", "centre's_charge": 2.0, "centre's_neighbours": [{"atoms": "Si2–O5", "group": "OH(Si), which leaves", "length_ang": 4.508, "bond_order": 0, "charge": -0.92, "hydrogen_bonds_accepted": 1}, {"atoms": "Si2–O1", "group": "OH", "length_ang": 1.673, "bond_order": 0.69, "charge": -0.89, "hydrogen_bonds_accepted": 1}, {"atoms": "Si2–O3", "group": "OH", "length_ang": 1.673, "bond_order": 0.69, "charge": -0.89, "hydrogen_bonds_accepted": 1}, {"atoms": "Si2–F4", "group": "F", "length_ang": 1.712, "bond_order": 0.5, "charge": -0.66, "hydrogen_bonds_accepted": 0}, {"atoms": "Si2–F7", "group": "F", "length_ang": 1.704, "bond_order": 0.49, "charge": -0.62, "hydrogen_bonds_accepted": 1}, {"atoms": "Si2–F8", "group": "F", "length_ang": 1.641, "bond_order": 0.59, "charge": -0.61, "hydrogen_bonds_accepted": 0}]}], "barrier": {"at_25_C_kJ_per_mol": {"ωB97M-V": 36.9, "PBE0-D3(BJ)": 41.5, "r²SCAN-D4": 27.7, "LC-ωPBE-D3(BJ)": 46.3, "ωB97M-V in C-PCM": 35.9}, "range_over_the_methods_kJ_per_mol": 18.6, "that_range_as_percent_of_ωB97M-V's_barrier": 50, "by_ωB97M-V_it_runs": "from the separate reactants to saddle 3", "its_parts_by_ωB97M-V_kJ_per_mol": {"energy_in_a_vacuum": -84.4, "the_continuum": 36.3, "zero_point_energy": 19.8, "thermal_enthalpy": -7.4, "minus_T_times_entropy": 72.7}, "the_same_rise_by_the_structures'_B3LYP-D4_kJ_per_mol": 46.1}, "rates": [{"celsius": 25, "barrier_by_ωB97M-V_kJ_per_mol": 36.9, "log10_of_the_rate_per_second_with_1_mol_per_L_of_etchant": {"ωB97M-V": 6.3, "PBE0-D3(BJ)": 5.5, "r²SCAN-D4": 7.9, "LC-ωPBE-D3(BJ)": 4.7, "ωB97M-V in C-PCM": 6.5}, "log10_of_the_dilute_rate_constant_from_the_separate_reactants_by_ωB97M-V_L_per_mol_s": 6.3}, {"celsius": 80, "barrier_by_ωB97M-V_kJ_per_mol": 49.5, "log10_of_the_rate_per_second_with_1_mol_per_L_of_etchant": {"ωB97M-V": 5.5, "PBE0-D3(BJ)": 4.9, "r²SCAN-D4": 6.9, "LC-ωPBE-D3(BJ)": 4.1, "ωB97M-V in C-PCM": 5.7}}], "another_path": {"mechanism": "associative: the centre takes a new group, and the bond breaks afterwards", "points": ["the reactants' complex", "saddle 1", "intermediate 1", {"point": "saddle 4", "what": "Between the two ends of its descents, Si2–O5 breaks and H18 moves from F8 to O5.", "unstable_mode_per_cm": "154i", "that_mode_mostly_changes": ["Si2–O5"], "free_energy_at_25_C_kJ_per_mol": {"ωB97M-V": 45.2, "PBE0-D3(BJ)": 46.3, "r²SCAN-D4": 33.6, "LC-ωPBE-D3(BJ)": 53.7, "ωB97M-V in C-PCM": 37.6}, "energy_without_thermal_terms_by_ωB97M-V_kJ_per_mol": -44.8, "centre": "Si2", "centre's_charge": 1.98, "centre's_neighbours": [{"atoms": "Si2–O5", "group": "OH(Si), which leaves", "length_ang": 2.184, "bond_order": 0.25, "charge": -0.89, "hydrogen_bonds_accepted": 0}, {"atoms": "Si2–O1", "group": "OH", "length_ang": 1.631, "bond_order": 0.76, "charge": -0.91, "hydrogen_bonds_accepted": 1, "angle_from_the_leaving_atom": 86}, {"atoms": "Si2–O3", "group": "OH", "length_ang": 1.633, "bond_order": 0.77, "charge": -0.91, "hydrogen_bonds_accepted": 1, "angle_from_the_leaving_atom": 85}, {"atoms": "Si2–F4", "group": "F", "length_ang": 1.621, "bond_order": 0.61, "charge": -0.58, "hydrogen_bonds_accepted": 0, "angle_from_the_leaving_atom": 81}, {"atoms": "Si2–F7", "group": "F", "length_ang": 1.646, "bond_order": 0.57, "charge": -0.62, "hydrogen_bonds_accepted": 0, "angle_from_the_leaving_atom": 175}], "other_changing_bonds": [{"atoms": "O5–H18", "length_ang": 1.038, "bond_order": 0.62}, {"atoms": "F8–H18", "length_ang": 1.408, "bond_order": 0.21}]}, "the products' complex"], "barrier_at_25_C_kJ_per_mol": {"ωB97M-V": 45.2, "PBE0-D3(BJ)": 46.3, "r²SCAN-D4": 33.6, "LC-ωPBE-D3(BJ)": 53.7, "ωB97M-V in C-PCM": 37.6}}, "net_reaction": {"about": "That bond's reaction with the neutral reagent, between separate molecules in the continuum with no explicit water, each at 1 mol/L but for water, which is pure. Against eight measured equilibria, ωB97M-V's net reactions are 28 kJ/mol (109%) too favourable for the four in which HF replaces a borate's OH, and 6 (47%) off on average for the rest. Against the NBS tables (Wagman et al., J. Phys. Chem. Ref. Data 11, Suppl. 2, 1982), ωB97M-V in SMD hydrates a lone HF 14 kJ/mol (43%) too weakly, and a water 4 kJ/mol (16%) too strongly, which by itself makes the side with HF too high.", "smiles": "F + O[Si](O)(F)O[SiH3] >> O[SiH3] + O[Si](O)(F)F", "free_energy_at_25_C_kJ_per_mol": {"ωB97M-V": -25.3, "PBE0-D3(BJ)": -23.9, "r²SCAN-D4": -28.9, "LC-ωPBE-D3(BJ)": -22.0, "CCSD(T)": -24.2, "ωB97M-V in C-PCM": -21.9}, "energy_without_thermal_terms_by_ωB97M-V_kJ_per_mol": -19.7}, "starts_in_the_search": 9382, "series": ["Si–OSiH₃, with OH or F on the centre, in which what changes is the number of F groups on the centre", "Si(OH)₂F–OSiH₃ with each etchant"], "structures_ang": {"the separate cluster": ["O -0.941 -0.602 2.108", "Si -0.196 0.343 1.020", "O 1.367 0.497 1.417", "F -0.907 1.789 1.046", "O -0.298 -0.211 -0.478", "Si 0.208 -0.415 -2.037", "H -1.900 -0.738 2.070", "H 1.624 0.772 2.311", "H -0.472 0.583 -2.893", "H -0.159 -1.785 -2.459", "H 1.676 -0.231 -2.105"], "the reactants' complex": ["O -1.929 -0.774 -0.084", "Si -1.088 -0.902 -1.466", "O -0.705 0.514 -2.134", "F -2.075 -1.591 -2.536", "O 0.176 -1.882 -1.242", "Si 1.638 -2.461 -1.743", "F 0.681 0.167 2.534", "F -0.855 -1.478 2.140", "O 2.502 0.163 0.537", "O 0.954 2.025 -0.796", "O -2.944 1.701 0.657", "O -0.432 2.489 1.540", "H -1.528 -1.098 0.774", "H -0.065 1.121 -1.639", "H 2.352 -2.993 -0.563", "H 1.409 -3.551 -2.722", "H 2.423 -1.380 -2.382", "H -0.093 -0.675 2.349", "H 3.345 0.487 0.886", "H 1.899 0.132 1.315", "H 0.437 2.305 0.001", "H 1.607 1.388 -0.418", "H -2.676 0.795 0.382", "H -3.611 1.567 1.347", "H -1.354 2.245 1.293", "H -0.067 1.686 1.970"], "saddle 1": ["O 0.319 -2.019 -1.543", "Si -1.254 -1.627 -1.623", "O -1.735 -0.317 -2.493", "F -1.720 -2.768 -2.705", "O -2.201 -2.060 -0.365", "Si -2.696 -1.488 1.100", "F 2.593 1.402 -1.795", "F -0.710 0.081 -0.165", "O 0.580 2.215 -0.827", "O 2.418 -0.901 -0.258", "O 0.906 0.115 1.865", "O 1.282 2.825 1.742", "H 0.991 -1.520 -1.011", "H -1.595 0.518 -2.023", "H -3.725 -2.446 1.576", "H -1.594 -1.468 2.088", "H -3.320 -0.150 0.992", "H 1.693 1.782 -1.378", "H 0.839 2.573 0.062", "H 0.041 1.397 -0.611", "H 2.055 -0.565 0.590", "H 2.602 -0.097 -0.787", "H 0.603 -0.418 2.615", "H 0.195 0.044 1.170", "H 1.209 1.861 1.950", "H 2.225 3.033 1.833"], "intermediate 1": ["O 0.704 -1.895 1.145", "Si 0.239 -1.986 -0.475", "O 0.972 -3.031 -1.556", "F 1.366 -0.752 -0.822", "O -1.015 -0.997 -0.994", "Si -2.652 -1.226 -1.018", "F -0.882 -3.240 -0.087", "F 2.722 1.719 1.499", "O -0.562 1.762 -1.157", "O 2.047 2.663 -0.948", "O -1.335 1.751 1.440", "O 0.867 0.506 2.325", "H 0.231 -2.517 1.718", "H 1.732 -2.638 -2.008", "H -3.192 -1.461 0.342", "H -3.237 0.027 -1.554", "H -3.034 -2.348 -1.908", "H 2.352 2.321 -0.077", "H 1.878 1.159 1.871", "H -0.547 0.782 -1.201", "H 2.645 2.262 -1.596", "H 0.383 2.044 -1.129", "H -1.097 1.855 0.480", "H -1.443 2.652 1.780", "H 0.034 0.981 2.039", "H 0.827 -0.392 1.895"], "saddle 2": ["O 0.761 -0.939 -1.575", "Si -0.623 -0.044 -1.742", "O -0.664 1.567 -1.412", "F -2.021 -0.793 -2.198", "O -1.162 -0.473 0.013", "Si -2.729 -0.825 0.476", "F -0.270 0.259 -3.365", "F 0.321 -0.544 1.835", "O 1.892 1.622 1.406", "O 1.390 -2.620 0.498", "O 2.855 0.859 -1.106", "O -0.611 2.730 1.054", "H 2.189 0.169 -1.330", "H -0.763 1.870 -0.479", "H -3.667 0.184 -0.065", "H -2.741 -0.767 1.957", "H -3.132 -2.181 0.040", "H -0.381 -0.473 0.935", "H -1.139 2.325 1.758", "H 2.277 1.418 0.522", "H 1.071 -1.993 1.183", "H 0.815 -3.396 0.582", "H 1.435 0.790 1.654", "H 3.699 0.386 -1.051", "H 0.883 -1.555 -0.814", "H 0.315 2.426 1.226"], "intermediate 2": ["O 1.094 -1.276 -1.325", "Si -0.430 -0.749 -1.608", "O -0.862 0.834 -1.466", "F -1.622 -1.856 -1.808", "O -0.859 -1.004 0.300", "Si -1.978 -2.067 0.971", "F -0.192 -0.629 -3.254", "F 0.396 0.365 1.857", "O 2.227 2.034 0.679", "O 1.240 2.584 -1.917", "O -1.439 2.073 0.890", "O 2.087 -1.624 1.226", "H -0.793 1.554 1.423", "H -1.151 1.205 -0.594", "H -1.632 -3.456 0.606", "H -3.340 -1.726 0.509", "H -1.873 -1.879 2.435", "H -0.316 -0.409 0.979", "H 3.018 -1.358 1.234", "H 1.903 2.222 -0.229", "H 1.807 2.205 -2.605", "H 0.466 1.976 -1.865", "H 1.556 1.434 1.069", "H -2.305 1.863 1.272", "H 1.400 -1.452 -0.403", "H 1.599 -0.865 1.620"], "saddle 3": ["O 1.038 -1.325 -1.338", "Si -0.426 -0.745 -1.723", "O -0.843 0.816 -1.507", "F -1.642 -1.816 -1.834", "O -0.935 -1.009 0.402", "Si -1.982 -2.136 1.042", "F -0.176 -0.644 -3.346", "F 0.415 0.428 1.916", "O 2.262 2.033 0.709", "O 1.262 2.616 -1.880", "O -1.354 2.081 0.811", "O 2.018 -1.566 1.182", "H -0.722 1.570 1.372", "H -1.111 1.186 -0.622", "H -1.580 -3.497 0.621", "H -3.364 -1.860 0.589", "H -1.905 -2.023 2.518", "H -0.397 -0.426 1.048", "H 2.951 -1.305 1.166", "H 1.926 2.229 -0.193", "H 1.845 2.270 -2.573", "H 0.495 2.002 -1.867", "H 1.581 1.454 1.115", "H -2.226 1.919 1.201", "H 1.331 -1.448 -0.398", "H 1.541 -0.803 1.590"], "the products' complex": ["O -1.015 -0.439 2.070", "Si 0.419 -1.300 2.027", "O 1.200 -1.733 0.612", "F -0.425 -2.789 2.065", "O -1.243 0.083 -1.928", "Si -2.149 -1.300 -1.945", "F 1.281 0.170 2.018", "F 1.132 -1.683 3.455", "O 0.857 2.678 0.952", "O 2.334 2.314 -1.304", "O -1.635 1.662 0.349", "O 1.353 -0.226 -1.695", "H -1.459 0.948 1.003", "H -0.240 -0.014 -1.871", "H -3.566 -0.879 -2.044", "H -1.953 -2.091 -0.704", "H -1.800 -2.156 -3.108", "H 0.942 -2.606 0.280", "H -0.065 2.466 0.663", "H 1.110 1.862 1.427", "H 1.832 2.518 -0.471", "H 3.269 2.360 -1.053", "H -1.802 -1.004 2.091", "H -1.536 1.201 -0.514", "H 1.395 -0.700 -0.833", "H 1.767 0.659 -1.543"], "saddle 4": ["O -0.829 1.034 -0.777", "Si -0.623 -0.377 -1.568", "O 0.750 -1.250 -1.432", "F -1.975 -1.120 -2.065", "O -1.200 -1.339 0.306", "Si -2.731 -1.543 0.918", "F -0.282 0.276 -3.040", "F 0.900 -2.385 0.915", "O 1.882 -0.088 1.840", "O 2.859 0.680 -0.695", "O 1.213 2.885 -1.188", "O -0.478 1.270 1.849", "H 0.412 2.315 -1.131", "H 0.914 -1.768 -0.600", "H -2.642 -1.693 2.390", "H -3.377 -2.748 0.342", "H -3.517 -0.341 0.566", "H -0.380 -1.841 0.699", "H -0.281 2.199 2.043", "H 2.302 0.252 1.017", "H 2.376 1.515 -0.898", "H 2.303 -0.013 -1.099", "H 1.561 -0.986 1.577", "H 1.233 3.200 -2.104", "H -0.787 1.064 0.221", "H 0.399 0.803 1.913"]}, "run_times": ["search by a learned potential (OrbMol-v2) plus a model of solvation (26 atoms): 642 s on 32 vCPUs (AMD EPYC).", "convergence of saddles, with the descents to their ends, by B3LYP-D4 in C-PCM water, in PySCF, 4 runs (26 atoms): 533 to 626 s each on 8 vCPUs (AMD EPYC).", "relaxation of the lowest candidates by B3LYP-D4 in C-PCM water, in PySCF, 4 runs (26 atoms): 383 to 474 s each on 8 vCPUs (AMD EPYC).", "vibrations by B3LYP-D4 in C-PCM water, in PySCF, 8 runs (26 atoms): 838 to 1,462 s each on 16 vCPUs (AMD EPYC, Intel Xeon).", "search by a learned potential (OrbMol-v2) plus a model of solvation, 2 runs (11 to 15 atoms): 97 to 422 s each on 16 vCPUs (AMD EPYC).", "relaxation of the lowest candidates by B3LYP-D4 in C-PCM water, in PySCF, 5 runs (2 to 15 atoms): 12 to 236 s each on 4 vCPUs (AMD EPYC, Intel Xeon).", "vibrations by B3LYP-D4 in C-PCM water, in PySCF, 5 runs (2 to 15 atoms): 7 to 337 s each on 4 vCPUs (AMD EPYC).", "search by a learned potential (OrbMol-v2) plus a model of solvation, 3 runs (2 to 7 atoms): 11 to 118 s each on 4 vCPUs (AMD EPYC).", "def2-TZVPD single points in PySCF, in four functionals in SMD water, and in ωB97M-V also in C-PCM and a vacuum, 13 runs (2 to 26 atoms): 11 to 1,414 s each on 4 vCPUs (AMD EPYC, Intel Xeon)."]}